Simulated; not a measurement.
{"formula": "Zr2Fe3Si", "space_group": "P6_3/mmc", "property": "magnetocrystalline anisotropy and orbital moments", "method": {"name": "r²SCAN with spin–orbit coupling, in the projected form, by second variation, summed by tetrahedra, without the spins' canting", "program": "dft", "known_error": "On 20 ferromagnetic metals in our tests, given their measured structures and orders, it had the measured easy direction for 16 and the anisotropy constant within a factor of two for 10, but another order can reverse its sign. r²SCAN has no unique form for spins that can tilt. On 60 random magnets with small cells, in the DFT code but with smearing, older PAW data and coarser k-meshes, the spin–orbit part in its multicollinear form, which we trust less, differed from the projected form's by a median of 21%, and had the other sign for 6."}, "notes": ["The anisotropy is for 0 K, and includes the dipolar energy. We haven't tested the orbital moments against measurements.", "The remaining notes are on the crystal's structure and ground state.", "r²SCAN can give a metal moments that are too large, or that the real one lacks, and can choose the wrong order."], "values": {"anisotropy_constant_MJ_per_m3": -0.45, "anisotropy_energy_meV_per_magnetic_atom": -0.083, "easy_plane_at_right_angles_to": "c", "direction_is_clear_of_the_k_point_error": true, "field_that_turns_it_out_of_the_plane_T": 1.9, "spin_magnetisation_T": 0.59, "orbital_moments_μB": {"spins along c": {"Zr": -0.018, "Fe": 0.049, "Si": 0.001}, "spins along a": {"Zr": -0.023, "Fe": 0.054, "Si": -0.003}}}, "structure": {"cell": {"a": 4.982, "c": 8.166}, "sites": [["Zr", "4f", "1/3", "2/3", 0.0631], ["Fe", "6h", 0.8307, 0.6614, 0.25], ["Si", "2a", 0, 0, 0]], "relaxed_in": "r²SCAN", "starting_structure": "a calculated one from the Materials Project"}, "ground_state": {"method": "r²SCAN", "program": "dft", "energy_above_hull_meV_per_atom": 0, "magnetic_order": "ferrimagnetic"}, "notes_on_the_results": {"notes": ["Spin–orbit coupling is added to the collinear state by second variation. In r²SCAN the spin moments within atomic spheres are Zr −0.59, Fe 2.23, Si −0.03 μB. The magnetic atoms are taken to be those of Fe.", "The spins lie in the plane at right angles to c. Along c they cost 0.083 meV per magnetic atom more, so K = −0.45 MJ/m³, to within about 0.01 from the k-points and how they are summed.", "In meV per magnetic atom, the energy along a less that along c is made of −0.035 from spin–orbit coupling in second variation with smearing, −0.003 from removing the smearing and −0.044 from the dipolar fields between the atoms (without a sample's shape). Half the change in each element's spin–orbit energy is Zr −0.065, Fe +0.030, Si +0.001. That splits what two elements cause together equally between them, and would add up to the first part if second order were exact.", "Orbital moments are means over a site's atoms, projected on orthogonalised (Löwdin) atomic orbitals, in second variation, and positive where parallel to the atom's spin.", "As a magnet it has no easy axis, and so no magnetic hardness.", "The dipolar part is summed over the spin density of the run without spin–orbit coupling. It leaves out each atom's field on itself, taking an atom to be all the points that lie nearest to it. With touching spheres as the atoms, it would be −0.042 meV per magnetic atom, in place of −0.044.", "In its projected form, r²SCAN sees the spin density only along the direction that is being tested, so a tilt of the spins away from that direction has no exchange field. Symmetry lets the spins cant when they lie along some of these directions. The projected form leaves out the energy of that canting, which can exceed the whole anisotropy, and reverse its sign.", "The finest k-mesh has 2,560 points. The directions' energies are summed on it by tetrahedra, which have no smearing but converge more slowly with the k-mesh. The density, the spin and orbital moments and the elements' shares have a Gaussian smearing of 0.1 eV. The PAW data and the cutoff, of 561 eV, are the defaults of the DFT code."]}, "run_times": {"this_property": ["r²SCAN single point (12 atoms, 320 k-points, spin-polarised): 48 s on 4 vCPUs (Intel Xeon).", "NumPy and SciPy, dipolar sum over the spin density: 14 s on 4 vCPUs (Intel Xeon).", "r²SCAN single point with force-theorem magnetic anisotropy, continued from the converged state (12 atoms, 320 k-points, 2,560-point k-mesh for the non-self-consistent bands, spin-polarised): 8.0 min on 4 vCPUs (Intel Xeon).", "Together these used 36 vCPU-minutes."]}}